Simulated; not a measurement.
{"material": "amorphous SiO₂/largely crystalline HfO₂ with an oxide layer of 50% In and 50% Li, at 3.6×10¹⁴ cations/cm²", "family": "thinner and thicker dipole layers between amorphous silica and largely crystalline hafnia", "design": {"dopant": "Li", "codopant": "In", "share": 50, "cations": 4}, "added_cations_1e14_per_cm2": {"In": 1.81, "Li": 1.81}, "method": "Learned potentials made this structure. NEP89 quenched the two films, and PET-MAD relaxed them, and then, with every mass set to 25 u, melted the middle of the stack at 5000 K, held it at 3200 K for 4.5 ps, cooled it to 1400 K in 9 ps and then to 100 K, and relaxed it. r²SCAN at 500 eV (PAW, Γ point, dipole correction) then relaxed it for up to 12 steps, towards 0.12 eV/Å. Atoms tagged 0 stayed where the potentials put them, and those tagged 2 moved as one body. The undoped stacks' and crystalline oxides' values were calculated beforehand in the DFT code, with the same PAW files. A threshold shift is the vacuum step of a blank, which is the same stack with a layer of HfO₂, less this stack's. The blank's layer has as many cations as this one. What HSE06 adds to the blank is taken from a blank with eight. No cell was tested for whether bonds still join the silica to the hafnia.", "check_against_measurements": "At this dose the method failed its check. With La, Al and Y, mean shifts from the blank were 0.165 V off, where predicting no shift gives 0.166, though the three came out in the measured order. From the stack with no layer, which wasn't the check's zero, they were 0.05 V off. The measured values were interpolated or scaled from other doses, and the other elements and quantities are unchecked at this one. No measured shift was compared for In. No measured shift was compared for Li.", "limits": "There is no silicon channel, gate metal or fixed charge, and the layer was put at the interface by hand. The potentials have no explicit long-range electrostatics. PET-MAD's energies favour large dipoles more than r²SCAN's do, so it probably exaggerates differences between layers. The slab's free faces can set its gap. The melt's height is fixed by an assumed volume for each oxide, which the added thickness mostly repeats.", "note": "This is one small glass. Its step scatters from glass to glass by 0.6 to 1.2 V, depending on the layer, so only the mean of many is a prediction. A state's shares are as the DFT code divides it among the atoms, and another division would give other shares.", "zero_of_the_shifts": "The blank only adds HfO₂ to HfO₂, which should shift nothing, yet its vacuum step lies 0.21 ± 0.05 V from that of the stack with no layer, for an unknown cause. So the zero of these shifts is unsure by about that much, and those from the blank were mostly more negative than the measured ones.", "threshold_shift_of_all_cells_V": {"mean": -0.477, "standard_error": 0.083, "cells": 128, "mean_from_the_stack_with_no_layer": -0.264}, "r2SCAN": {"vacuum_step_hafnia_less_silica_eV": -1.075, "slab_gap_eV": 4.21, "highest_filled_state_shares": {"O": 0.94, "Si": 0.0, "Hf": 0.04, "Li": 0.01, "In": 0.01}, "lowest_empty_state_shares": {"O": 0.55, "Si": 0.05, "Hf": 0.09, "Li": 0.01, "In": 0.3}, "threshold_shift_V": -0.804, "largest_force_left_eV_per_angstrom": 0.077, "dopants": {"In": {"effective_coordination_number": 3.95, "oxygen_bond_angstrom": 2.063, "share_of_its_oxygens_on_Si": 0.38, "share_of_its_oxygens_on_Hf": 0.62}, "Li": {"effective_coordination_number": 2.48, "oxygen_bond_angstrom": 1.968, "share_of_its_oxygens_on_Si": 0.5, "share_of_its_oxygens_on_Hf": 0.67}}, "Si_O_Si_bridges": 43, "oxygens_on_one_Si": 10, "O_O_bonds": 0}, "structure_from_the_learned_potentials": {"cell_angstrom": [10.5, 10.5, 28.0], "elements": "O Si Si O O Si Si O O Si O O O O O O Si Si O O O O O Si O O O O O Si O O Si Si Si O O O O O Si O Si O O Si O Si O O O O O O Si Si Si O Si O Si O O O O O Si Si Si O O O O O Hf O O O O O Hf O Hf O Hf O O O O Hf O O O O O Hf O Hf Hf O Hf O O Hf Hf O O O O Hf O O Hf O O Hf Hf O Hf Hf O Hf Hf O O O Hf O O O O Hf O Hf O O Hf Hf O O O O O O O O O O Li In In Li", "tags": "10001001011011011111001100001111101001110010110010011001110010110010011122221221212122121122222112222121121211221221121211111121211221122211111111111111", "positions_angstrom": [[2.634, 2.312, 13.58], [0.858, 0.258, 6.87], [0.683, 7.931, 6.523], [0.767, 7.976, 8.153], [7.314, 2.653, 12.811], [5.648, 7.048, 6.777], [1.409, 3.101, 6.936], [4.649, 5.958, 12.881], [6.904, 7.275, 5.725], [3.215, 1.578, 12.256], [9.176, 9.725, 12.701], [8.52, 2.298, 8.398], [4.77, 2.219, 12.295], [6.242, 0.098, 12.303], [2.857, 6.079, 8.242], [3.306, 10.458, 12.248], [2.21, 9.179, 12.207], [6.299, 1.688, 11.985], [1.078, 9.849, 13.179], [1.874, 8.951, 10.577], [10.346, 3.455, 6.677], [1.143, 9.414, 5.989], [8.436, 4.745, 19.013], [9.192, 8.873, 11.334], [4.306, 6.373, 6.121], [8.108, 4.556, 7.176], [7.948, 8.412, 7.809], [8.141, 2.042, 5.925], [7.667, 8.845, 10.883], [7.77, 2.667, 9.757], [8.733, 4.927, 12.129], [2.085, 4.825, 10.478], [5.253, 6.74, 11.662], [8.178, 8.204, 6.189], [6.207, 9.421, 11.165], [1.36, 10.481, 8.393], [1.685, 6.778, 5.995], [2.471, 2.106, 10.911], [5.85, 9.703, 9.616], [9.939, 8.552, 14.971], [8.206, 0.493, 6.478], [6.148, 6.028, 7.925], [8.796, 3.326, 12.371], [6.993, 0.261, 7.573], [1.895, 5.314, 14.046], [10.166, 9.841, 14.02], [1.627, 2.932, 8.523], [8.802, 3.104, 7.002], [9.993, 9.441, 10.044], [5.395, 8.51, 7.506], [6.852, 3.969, 9.428], [8.976, 2.77, 10.842], [4.396, 6.424, 10.316], [9.749, 0.4, 6.993], [2.838, 5.842, 6.648], [2.464, 3.303, 9.844], [8.357, 6.13, 11.124], [6.802, 6.387, 11.419], [6.639, 9.308, 8.242], [1.596, 1.596, 6.302], [9.625, 4.744, 17.899], [2.412, 4.269, 6.363], [5.215, 8.357, 11.838], [6.67, 1.684, 10.411], [9.667, 7.594, 5.999], [8.064, 9.692, 5.484], [3.404, 5.424, 9.604], [0.899, 9.18, 9.244], [7.376, 5.182, 8.494], [8.446, 5.929, 9.494], [9.954, 3.013, 13.385], [3.931, 3.876, 9.348], [4.584, 6.519, 20.705], [4.254, 8.269, 22.516], [3.105, 10.019, 22.09], [7.063, 4.769, 22.47], [0.587, 4.734, 18.644], [9.507, 8.272, 22.513], [7.105, 10.023, 20.51], [1.138, 6.782, 16.667], [0.442, 1.269, 20.983], [9.196, 3.343, 17.173], [5.698, 4.768, 20.991], [8.482, 8.402, 18.04], [3.108, 3.019, 22.087], [1.81, 4.775, 22.466], [2.561, 7.745, 12.844], [7.111, 6.513, 20.508], [3.521, 10.026, 16.891], [7.273, 9.962, 18.435], [4.581, 3.019, 20.697], [4.58, 10.022, 20.705], [9.832, 6.523, 20.7], [1.809, 1.269, 22.456], [9.506, 4.775, 22.516], [2.113, 9.978, 18.383], [0.728, 8.188, 18.85], [8.361, 6.52, 22.093], [5.696, 1.272, 20.995], [9.504, 1.265, 22.511], [8.36, 3.02, 22.098], [6.071, 9.929, 16.892], [1.856, 3.023, 20.504], [2.165, 2.941, 18.258], [4.785, 4.768, 17.205], [7.112, 3.02, 20.512], [1.092, 2.737, 16.403], [9.832, 3.023, 20.708], [0.675, 1.424, 18.74], [10.161, 1.332, 16.842], [9.826, 10.02, 20.695], [7.065, 8.269, 22.462], [3.527, 6.499, 14.436], [1.856, 10.016, 20.503], [1.86, 6.519, 20.503], [7.396, 2.944, 18.384], [7.396, 6.575, 18.417], [4.25, 1.274, 22.516], [4.728, 8.26, 17.014], [3.108, 6.518, 22.091], [4.651, 4.842, 15.114], [4.761, 1.16, 17.105], [2.17, 6.557, 18.321], [3.605, 6.456, 16.735], [3.667, 2.964, 16.782], [9.926, 0.662, 14.942], [0.447, 4.774, 20.989], [4.491, 8.191, 15.017], [1.813, 8.271, 22.46], [9.168, 6.132, 17.168], [3.286, 8.233, 18.564], [8.359, 10.019, 22.092], [7.062, 1.274, 22.471], [10.211, 8.059, 16.889], [6.033, 8.241, 18.893], [4.252, 4.765, 22.51], [0.446, 8.273, 20.985], [5.694, 8.271, 20.991], [0.583, 9.988, 17.035], [5.011, 1.128, 15.079], [5.99, 4.76, 18.879], [6.167, 3.08, 16.889], [8.428, 1.063, 17.912], [3.23, 1.271, 18.622], [3.177, 4.729, 18.556], [6.116, 6.516, 16.951], [9.484, 7.264, 11.536], [6.03, 1.271, 18.85], [4.971, 9.899, 14.267], [4.504, 2.961, 14.553], [1.095, 3.507, 14.446], [1.417, 6.19, 12.404]]}, "structure_after_r2SCAN": {"cell_angstrom": [10.5, 10.5, 28.0], "elements": "O Si Si O O Si Si O O Si O O O O O O Si Si O O O O O Si O O O O O Si O O Si Si Si O O O O O Si O Si O O Si O Si O O O O O O Si Si Si O Si O Si O O O O O Si Si Si O O O O O Hf O O O O O Hf O Hf O Hf O O O O Hf O O O O O Hf O Hf Hf O Hf O O Hf Hf O O O O Hf O O Hf O O Hf Hf O Hf Hf O Hf Hf O O O Hf O O O O Hf O Hf O O Hf Hf O O O O O O O O O O Li In In Li", "tags": "10001001011011011111001100001111101001110010110010011001110010110010011122221221212122121122222112222121121211221221121211111121211221122211111111111111", "positions_angstrom": [[2.683, 2.133, 13.487], [0.858, 0.258, 6.87], [0.683, 7.931, 6.523], [0.767, 7.976, 8.153], [7.311, 2.589, 12.76], [5.648, 7.048, 6.777], [1.409, 3.101, 6.936], [4.616, 5.774, 12.688], [6.904, 7.275, 5.725], [3.251, 1.439, 12.149], [9.128, 9.664, 12.594], [8.52, 2.298, 8.398], [4.801, 2.085, 12.158], [6.32, 0.002, 12.245], [2.857, 6.079, 8.242], [3.346, 10.322, 12.13], [2.239, 9.054, 12.117], [6.345, 1.588, 11.914], [1.078, 9.732, 13.028], [1.895, 8.851, 10.504], [10.346, 3.455, 6.677], [1.143, 9.414, 5.989], [8.542, 4.492, 18.754], [9.181, 8.808, 11.241], [4.306, 6.373, 6.121], [8.108, 4.556, 7.176], [7.948, 8.412, 7.809], [8.141, 2.042, 5.925], [7.67, 8.742, 10.738], [7.772, 2.666, 9.745], [8.803, 4.875, 12.12], [2.175, 4.782, 10.478], [5.307, 6.64, 11.583], [8.178, 8.204, 6.189], [6.232, 9.332, 11.113], [1.36, 10.481, 8.393], [1.685, 6.778, 5.995], [2.52, 2.024, 10.822], [5.815, 9.691, 9.604], [9.963, 8.359, 14.745], [8.206, 0.493, 6.478], [6.148, 6.028, 7.925], [8.804, 3.268, 12.354], [6.993, 0.261, 7.573], [1.925, 5.134, 13.832], [10.169, 9.691, 13.862], [1.627, 2.932, 8.523], [8.802, 3.104, 7.002], [9.998, 9.458, 10.014], [5.395, 8.51, 7.506], [6.852, 3.969, 9.428], [8.983, 2.747, 10.818], [4.5, 6.398, 10.192], [9.749, 0.4, 6.993], [2.838, 5.842, 6.648], [2.522, 3.263, 9.809], [8.414, 6.065, 11.106], [6.859, 6.293, 11.411], [6.639, 9.308, 8.242], [1.596, 1.596, 6.302], [9.722, 4.492, 17.634], [2.412, 4.269, 6.363], [5.281, 8.254, 11.822], [6.708, 1.624, 10.347], [9.667, 7.594, 5.999], [8.064, 9.692, 5.484], [3.463, 5.389, 9.559], [0.899, 9.18, 9.244], [7.376, 5.182, 8.494], [8.484, 5.888, 9.473], [9.941, 2.893, 13.367], [3.969, 3.842, 9.268], [4.686, 6.25, 20.433], [4.356, 8.0, 22.244], [3.208, 9.75, 21.818], [7.165, 4.5, 22.197], [0.68, 4.484, 18.379], [9.609, 8.003, 22.241], [7.208, 9.754, 20.238], [1.261, 6.565, 16.375], [0.544, 1.0, 20.711], [9.284, 3.096, 16.91], [5.801, 4.5, 20.719], [8.576, 8.152, 17.763], [3.211, 2.75, 21.815], [1.913, 4.506, 22.194], [2.59, 7.62, 12.739], [7.214, 6.244, 20.236], [3.613, 9.759, 16.626], [7.38, 9.714, 18.172], [4.684, 2.75, 20.425], [4.682, 9.753, 20.433], [9.935, 6.254, 20.428], [1.912, 1.0, 22.184], [9.608, 4.506, 22.244], [2.214, 9.726, 18.121], [0.817, 7.917, 18.578], [8.464, 6.251, 21.821], [5.799, 1.003, 20.722], [9.606, 0.996, 22.239], [8.462, 2.752, 21.826], [6.178, 9.68, 16.629], [1.958, 2.754, 20.231], [2.294, 2.688, 18.032], [4.891, 4.534, 16.968], [7.214, 2.751, 20.24], [1.202, 2.502, 16.228], [9.934, 2.754, 20.436], [0.798, 1.146, 18.51], [10.258, 1.107, 16.655], [9.928, 9.751, 20.423], [7.167, 8.0, 22.19], [3.548, 6.296, 14.285], [1.958, 9.748, 20.231], [1.963, 6.25, 20.231], [7.482, 2.699, 18.108], [7.513, 6.326, 18.148], [4.353, 1.005, 22.244], [4.839, 8.014, 16.784], [3.21, 6.25, 21.819], [4.716, 4.642, 14.888], [4.85, 0.875, 16.847], [2.262, 6.316, 18.064], [3.71, 6.224, 16.518], [3.781, 2.714, 16.55], [9.939, 0.495, 14.783], [0.549, 4.505, 20.717], [4.603, 7.951, 14.798], [1.915, 8.002, 22.188], [9.281, 5.882, 16.907], [3.385, 7.985, 18.327], [8.462, 9.75, 21.82], [7.165, 1.005, 22.199], [10.31, 7.82, 16.629], [6.141, 7.984, 18.621], [4.355, 4.496, 22.238], [0.548, 8.004, 20.713], [5.797, 8.002, 20.719], [0.682, 9.742, 16.784], [5.08, 0.877, 14.83], [6.102, 4.481, 18.612], [6.281, 2.852, 16.592], [8.54, 0.82, 17.714], [3.344, 1.001, 18.367], [3.28, 4.487, 18.31], [6.228, 6.252, 16.698], [9.526, 7.222, 11.47], [6.126, 1.02, 18.571], [5.061, 9.65, 14.015], [4.627, 2.747, 14.389], [1.156, 3.349, 14.317], [1.516, 6.015, 12.194]]}, "run_times": ["melt and quench of 2 cells with the learned potential PET-MAD, 64 runs (152 atoms): 3,425 to 6,943 s each on 4 vCPUs (AMD EPYC, Intel Xeon).", "r²SCAN relaxation, 128 runs (152 atoms): 103 to 882 s each on 16 vCPUs (AMD EPYC, Intel Xeon).", "HSE06 single point, 4 runs (152 atoms): 341 to 690 s each on 16 vCPUs (AMD EPYC, Intel Xeon)."]}